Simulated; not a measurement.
{"formula": "La3Au4Al2", "space_group": "C2/m", "property": "orbital make-up of the electronic states", "method": {"name": "r²SCAN, with Löwdin's projections of the states", "program": "our DFT code", "known_error": "In our tests on 61 crystals, our DFT code and VASP agreed within 0.05 eV on a centre and 1 point on a share nine times in ten, but another choice of orbitals often changes a share by 10 to 60% of itself, and typically moves a centre by 0.1 eV, or by 0.3 for an early metal's d and 0.7 for a metal's p."}, "notes": ["Our DFT code projects the states on free atoms' orbitals, made orthogonal by Löwdin's method, and our own script averages over energy, so counts and shares are approximate.", "A shell's centre is the mean energy of the middle 80% of its filled states, over all its element's atoms, and its marks are the means around their 10% and 90% points. Its count includes its share of the bonds, so a formally empty shell has one too.", "Energies are from the Fermi level, and states are counted down to −12 eV, or −17 for La 5d and Al 3p. A shell may have gaps between its marks, so its centre is a mean and needn't be a level. Weight in a distant band can pull a mark far out, and the centre too.", "Densities of states are of both spins, and are converged to about 5%, except beside narrow peaks and in dips. Those at the Fermi level are averaged over about 0.1 eV, so beside a steep edge they take in its tail.", "The rest of the states lies in shells that aren't named, such as most elements' outer s, or in no orbital, as between the atoms. Most metals' empty p shells aren't projected on, so their neighbours' counts and shares take in part of that weight.", "The d shell of La is wide enough to take in part of the neighbours' states, so its weight in the filled states and at the Fermi level can be too high.", "The f shell of La is empty in the free atom, so its count is mixed in from other states, and its weight in the filled states and at the Fermi level depends much on the projection.", "These states are calculated without spin–orbit coupling, which would split Au 5d."], "values": {"filled_shells": {"La 5d": {"electrons_per_atom": 2.2, "centre_eV": -2.5, "lower_mark_eV": -6.1, "upper_mark_eV": -0.3}, "La 4f": {"electrons_per_atom": 0.2, "centre_eV": -2.02, "lower_mark_eV": -5.4, "upper_mark_eV": -0.1}, "Au 5d": {"electrons_per_atom": 9.5, "centre_eV": -5.08, "lower_mark_eV": -5.9, "upper_mark_eV": -4.1}, "Al 3p": {"electrons_per_atom": 2.3, "centre_eV": -2.6, "lower_mark_eV": -5.9, "upper_mark_eV": -0.3}}, "states_at_the_fermi_level_per_eV_per_atom": 0.71, "mean_states_per_eV_per_atom_in_ranges_from_the_fermi_level": {"−1.5 to 0 eV": 0.55, "−0.3 to 0 eV": 0.62, "0 to 0.3 eV": 0.69, "0 to 1.5 eV": 0.74}, "shares_at_the_fermi_level_percent": {"La 5d": 43, "Al 3p": 26, "La 4f": 6, "Au 5d": 5, "the rest": 20}, "states_at_the_fermi_level_per_eV_per_atom_of_its_element": {"La 5d": 0.91, "La 4f": 0.14, "Au 5d": 0.077, "Al 3p": 0.83}}, "structure": {"cell": {"a": 11.395, "b": 4.599, "c": 8.908, "beta": 113.46}, "sites": [["La", "2a", 0, 0, 0], ["La", "4i", 0.366, 0, 0.3107], ["Au", "4i", 0.095, 0, 0.4101], ["Au", "4i", 0.2851, 0, 0.9268], ["Al", "4i", 0.3348, 0, 0.6635]], "relaxed_in": "r²SCAN", "starting_structure": "a calculated one from the Open Quantum Materials Database"}, "ground_state": {"method": "r²SCAN", "program": "our DFT code", "energy_above_hull_meV_per_atom": 4, "magnetic_order": "none"}, "notes_on_the_results": {"notes": ["Within 1.5 eV of the Fermi level the density of states, per eV and atom and averaged over about 0.1 eV, is highest (0.98) at the upper end of that range. Within 1.5 eV of the Fermi level it is lowest (0.26) at the lower end of that range."]}, "run_times": {"this_property": ["Our DFT code, r²SCAN single point with density of states (9 atoms, 9×9×9 k-mesh, 16×16×16 k-mesh for the density of states): 1.9 min on 16 vCPUs (AMD EPYC)."]}}